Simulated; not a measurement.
{"formula": "CBrF3", "space_group": "P2_1/c", "property": "relaxed structure and formation energy", "method": {"name": "r²SCAN+rVV10", "program": "dft", "known_error": "On crystals of molecules or chains in our tests, it missed measured formation enthalpies by 0.07 eV per atom and volumes by 3% on average; but in 131 F-rich crystals, r²SCAN+rVV10, mostly without a U, made every volume smaller than the measured one, by 6% on average. Its competing phases and elements may have used any of our builds. Put on one zero, their energies agreed within 0.13 meV per atom in nine of ten, but about one magnetic run in fifty ended in another state."}, "notes": ["A learned potential took the relaxation's first steps, and DFT finished it. No distortion of lower symmetry was looked for, except any that an order of spins or orbitals brings, so the crystal may be unstable against one.", "The hull is built from a list of measured and predicted phases of these elements, in the same method. Most of those were relaxed by a learned potential and then loosely by DFT, which in a few left the potential's cell as it was.", "The cohesive energy is relative to free atoms, and not to free molecules.", "A label such as F1 counts that element's sites, in the structure's order.", "In a crystal of molecules, the gap in r²SCAN+rVV10 was typically 35 to 45% narrower than by G₀W₀ in our tests."], "values": {"formation_energy_eV_per_atom": -1.441, "energy_above_hull_meV_per_atom": 86, "cohesive_energy_eV_per_atom": 3.81, "band_gap_eV": 5.38, "gap_is_direct": false, "least_direct_gap_eV": 5.44, "density_g_per_cm3": 2.95, "volume_Å3_per_atom": 16.76, "magnetic_order": "none", "dimensions_of_bonding": 0, "is_polar": false, "nearest_neighbours_Å": {"C–F": 1.33, "C–Br": 1.94}, "neighbours": {"C": "3 F at 1.33 Å and 1 Br at 1.94 Å", "Br": "1 C at 1.94 Å", "F1": "1 C at 1.33 Å", "F2": "1 C at 1.33 Å", "F3": "1 C at 1.33 Å"}, "lowest_mixture_of_other_formulas": [{"formula": "CF4", "space_group": "C2/c", "share_of_atoms": 0.75, "formation_energy_eV_per_atom": -2.036, "structure_is_from": "the Materials Project"}, {"formula": "Br2", "share_of_atoms": 0.2}, {"formula": "C", "share_of_atoms": 0.05}], "energy_above_that_mixture_meV_per_atom": 86}, "measured": ["Measured at 2 K: a = 7.962 Å, b = 5.853 Å, c = 8.146 Å and β = 111.72° (Jouanneaux et al., Molecular Physics, 1992; COD 6000557). The relaxed volume is 5.0% smaller. In the measured cell, the relaxed fractional coordinates put every atom within 0.08 Å of its measured place.", "Measured: volume 17.63 Å³/atom (2 K, diffraction)."], "structure": {"cell": {"a": 7.821, "b": 5.776, "c": 8.035, "beta": 112.58}, "sites": [["C", "4e", 0.1943, 0.1165, 0.3107], ["Br", "4e", 0.3482, 0.6121, 0.7579], ["F", "4e", 0.0303, 0.1284, 0.1751], ["F", "4e", 0.1687, 0.0602, 0.4594], ["F", "4e", 0.2743, 0.1769, 0.834]], "relaxed_in": "r²SCAN+rVV10", "before_relaxation": {"source": "a measured one from the Crystallography Open Database", "space_group": "P2_1/c", "cell": {"a": 7.962, "b": 5.853, "c": 8.146, "beta": 111.72}, "sites": [["C", "4e", 0.1977, 0.11, 0.3112], ["Br", "4e", 0.3474, 0.6112, 0.7581], ["F", "4e", 0.0399, 0.124, 0.1809], ["F", "4e", 0.1745, 0.0548, 0.4592], ["F", "4e", 0.2756, 0.1859, 0.835]]}}, "notes_on_the_results": {"notes": ["The strongest bonds, judged by their lengths, form separate CBrF₃ groups, and the shortest contact between those is F–F at 2.88 Å.", "The formation energy is relative to graphite, solid Br₂ and F₂ molecules.", "Another structure of this formula, one built by analogy with a form of CClF₃, in space group Cmc2_1, lies 2 meV per atom above the crystal, which counts as a tie, and has nearly the same volume.", "No moments survive from a start with parallel spins.", "The band gap is indirect, from a point near k = (0.46, 0.37, 0) to Γ. The least direct gap lies at a point near k = (0.01, 0, 0.14). Here k is in the reciprocal axes of the conventional cell."]}, "run_times": {"relaxation_and_ground_state": ["r²SCAN+rVV10 single point (20 atoms, 24 k-points, spin-polarised): 9 s on 4 vCPUs (AMD EPYC 9R45).", "r²SCAN+rVV10 relaxation (20 atoms, 24 k-points, 8 steps): 23 s on 4 vCPUs (Intel Xeon 6975P-C).", "r²SCAN+rVV10 relaxation (20 atoms, 120 k-points, 2 steps): 3 s on one H100 GPU.", "r²SCAN+rVV10 single point with band energies (20 atoms, 36 k-points, bands at 76 k-points): 3 s on one H100 GPU.", "r²SCAN+rVV10 single point with band energies, 2 runs (20 atoms, 36 k-points): 12 s (bands at 11 k-points) and 28 s (bands at 31 k-points) on 4 vCPUs (Intel Xeon).", "Together these used 4.8 vCPU-minutes and 6 s of an H100."]}}